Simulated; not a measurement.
{"formula": "C22H42", "space_group": "P-1", "property": "band gap under pressure", "method": {"name": "r²SCAN+rVV10, from cells of slightly less and more volume with the shape and atoms relaxed, at 0 K", "program": "dft", "known_error": "In our tests of r²SCAN on nine mostly stiff crystals without moments, the gap's dE/d ln V was on average 1.0 eV from the measured one and its dE/dP 7 meV per GPa, though a soft crystal's error per GPa can be many times that."}, "notes": ["Its molecules, chains or layers are only weakly bound to one another, so the modulus, and any slope per GPa, is rough.", "The remaining notes are on the crystal's structure and ground state.", "In a crystal of molecules, the gap in r²SCAN+rVV10 was typically 35 to 45% narrower than by G₀W₀ in our tests."], "caution": "Some of these results are doubtful; see the notes after them.", "structure": {"cell": {"a": 6.072, "b": 8.08, "c": 10.425, "alpha": 87.68, "beta": 87.51, "gamma": 68.33}, "sites": [["C", "2i", 0.0145, 0.2264, 0.3003], ["C", "2i", 0.0152, 0.9213, 0.2514], ["C", "2i", 0.0448, 0.2811, 0.4161], ["C", "2i", 0.0817, 0.5512, 0.5119], ["C", "2i", 0.1389, 0.4709, 0.8109], ["C", "2i", 0.1695, 0.0346, 0.262], ["C", "2i", 0.1788, 0.6476, 0.7889], ["C", "2i", 0.1866, 0.709, 0.926], ["C", "2i", 0.3134, 0.0305, 0.1357], ["C", "2i", 0.3528, 0.9357, 0.3631], ["C", "2i", 0.4244, 0.617, 0.7262], ["H", "2i", 0.0378, 0.5022, 0.146], ["H", "2i", 0.064, 0.0923, 0.6546], ["H", "2i", 0.0351, 0.7089, 0.9856], ["H", "2i", 0.128, 0.0245, 0.8157], ["H", "2i", 0.1262, 0.7879, 0.22], ["H", "2i", 0.1531, 0.3969, 0.7242], ["H", "2i", 0.1394, 0.5895, 0.418], ["H", "2i", 0.1863, 0.1892, 0.4728], ["H", "2i", 0.2069, 0.0576, 0.0509], ["H", "2i", 0.2419, 0.4607, 0.5566], ["H", "2i", 0.2009, 0.8386, 0.9307], ["H", "2i", 0.2698, 0.9225, 0.4561], ["H", "2i", 0.2683, 0.3845, 0.8782], ["H", "2i", 0.3445, 0.6126, 0.9703], ["H", "2i", 0.4003, 0.1273, 0.1362], ["H", "2i", 0.4426, 0.5692, 0.6288], ["H", "2i", 0.4515, 0.8984, 0.1253], ["H", "2i", 0.4521, 0.8012, 0.3297], ["H", "2i", 0.4797, 0, 0.3763], ["H", "2i", 0.4582, 0.7409, 0.7211], ["H", "2i", 0.4364, 0.4801, 0.2167]], "relaxed_in": "r²SCAN+rVV10", "starting_structure": "a measured one from the Crystallography Open Database"}, "values": {"gap_slope_with_pressure_meV_per_GPa": -7.9, "gap_slope_with_log_volume_eV": 0.08, "least_direct_gap_slope_with_log_volume_eV": -0.03, "hydrostatic_bulk_modulus_GPa": 10.2}, "ground_state": {"method": "r²SCAN+rVV10", "program": "dft", "energy_above_hull_meV_per_atom": 84, "band_gap_eV": 4.79, "magnetic_order": "none"}, "notes_on_the_results": {"notes": ["With 2% less and more volume (steps of 0.02 in ln V), and the shape and atoms relaxed, the pressure changes by +0.22 and −0.18 GPa, which is a bulk modulus of 10.2 GPa. Each 1% of volume changes a by 0.45%, b by 0.26% and c by 0.31%, and the angles too.", "The r²SCAN+rVV10 gap changes by −2 meV when squeezed and by +2 meV when stretched, so dE/d ln V is 0.08 eV and dE/dP is −7.9 meV per GPa.", "The least direct gap changes by 0 meV when squeezed and by −1 meV when stretched, so its dE/d ln V is −0.03 eV and its dE/dP is 3.1 meV per GPa.", "A slope of under 1 eV in the volume is within the method's error, so even its sign is unsure.", "The remaining notes are on the crystal's structure and ground state.", "Its volume ends 7% smaller than in the measured structure from which it began. The calculation leaves out thermal and zero-point expansion."]}, "run_times": {"this_property": ["r²SCAN+rVV10 relaxation in a fixed cell, 11 runs (64 atoms, 90 k-points): from 18 s (4 steps) to 2.2 min (9 steps) on 16 vCPUs, summing to 11 min.", "r²SCAN+rVV10 single point with band energies, 3 runs (64 atoms, 24 k-points, bands at 43 k-points): 9 to 22 s each on 16 vCPUs, summing to 50 s.", "Together these used 3.1 vCPU-hours."]}}